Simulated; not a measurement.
{"formula": "CaAl2SiO6", "space_group": "C2", "property": "refractive index and optical absorption", "method": {"name": "r²SCAN by independent particles, moved to HSE06's gap, without excitons, local fields, phonons or spin–orbit coupling", "program": "dft", "known_error": "In our tests on 54 crystals with direct gaps over 1.2 eV, it missed the refractive index measured below the gap by 3% on average, while Abbe numbers were about a quarter too high, and absorption near the edge was often only half the measured."}, "notes": ["The onsets share the error of HSE06's gap. In our tests on 19 crystals other than halides to which it gave over 6 eV, HSE06 missed the measured gap, mostly an edge of absorption, by 0.65 eV on average, and was usually too narrow.", "The remaining notes are on the crystal's structure and ground state.", "The gap in r²SCAN is typically 20 to 30% too narrow, by our tests."], "structure": {"cell": {"a": 9.604, "b": 8.633, "c": 5.281, "beta": 105.93}, "sites": [["Ca", "2a", 0, 0, 0], ["Ca", "2b", 0, 0.3775, 0.5], ["Al", "2a", 0, 0.5996, 0], ["Al", "2b", 0, 0.7789, 0.5], ["Al", "4c", 0.2146, 0.2878, 0.0368], ["Si", "4c", 0.2091, 0.0931, 0.5323], ["O", "4c", 0.0959, 0.7712, 0.8627], ["O", "4c", 0.1134, 0.6071, 0.3825], ["O", "4c", 0.1283, 0.4597, 0.928], ["O", "4c", 0.1389, 0.9244, 0.4458], ["O", "4c", 0.1431, 0.2031, 0.2756], ["O", "4c", 0.1459, 0.1636, 0.7628]], "relaxed_in": "r²SCAN", "starting_structure": "a calculated one from the Open Quantum Materials Database"}, "values": {"refractive_index_at_long_wavelengths": 1.69, "electronic_permittivity": 2.85, "refractive_index_at_589_nm": 1.7, "refractive_index_at_589_nm_by_polarisation": {"at 24° from a": 1.69, "along b": 1.7, "at 40° from c": 1.72}, "birefringence_at_long_wavelengths": 0.026, "birefringence_at_589_nm": 0.027, "abbe_number": 73, "onset_of_direct_absorption_at_1_per_μm_eV": 6.82, "onset_above_band_gap_eV": 0.29, "onset_of_direct_absorption_at_10_per_μm_eV": 7.87, "direct_absorption_at_589_nm_per_μm": 0, "efficiency_of_an_ideal_solar_cell_0.5_μm_thick_by_direct_absorption_percent": 0.0}, "measured": ["Measured on CaAl2SiO6 (clinopyroxene, C2/c): refractive index 1.735 (at 589 nm, greatest principal value).", "Measured on CaAl2SiO6 (clinopyroxene, C2/c): refractive index 1.71 (at 589 nm, least principal value)."], "ground_state": {"method": "r²SCAN", "program": "dft", "energy_above_hull_meV_per_atom": 21, "magnetic_order": "none"}, "notes_on_the_results": {"notes": ["Every transition is moved up by 1.03 eV, which makes the least direct gap 6.57 eV, as in HSE06. The band gap in HSE06 is 6.53 eV, and without phonons nothing is absorbed between the two.", "The transition across r²SCAN's least direct gap, at Γ, is weak: its Kane energy 2|p|²/m is 0.85 eV, as a mean over polarisations. The first transition at that point whose mean Kane energy is 1 eV or more lies 0.42 eV higher.", "Some polarisation reaches 1 per μm at 6.60 eV, and at 7.13 eV all of them do, a spread of 0.54 eV. The first polarisation lies at 16° from a and the last along b, 90° apart.", "Up to 14 eV, the mean ε₂, smoothed by 0.1 eV, has a peak of 3.7 at 10.9 eV."]}, "run_times": {"this_property": ["HSE06 single point with band energies (20 atoms, 30 k-points, bands at 6 k-points): 21 s on 16 vCPUs (AMD EPYC).", "r²SCAN single point with independent-particle optics (20 atoms, 90 k-points, 120 bands, k·p interpolation between the k-points): 73 s on 4 vCPUs (AMD EPYC).", "r²SCAN single point with independent-particle optics (20 atoms, 90 k-points, 1 k-point for the optics, 47 empty bands): 31 s on 4 vCPUs (AMD EPYC).", "Together these used 13 vCPU-minutes."]}}